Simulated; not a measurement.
{"formula": "TlMnCl3", "space_group": "Pm-3m", "property": "the elastic constants, and the bulk, shear and Young's moduli", "method": {"name": "small strains, starting from the crystal as relaxed in PBEsol", "program": "our DFT code", "run_in": "PBEsol", "as_run": ["Our DFT code strained the relaxed crystal, in PBEsol."], "in_general": "The cell is strained slightly along each independent direction, its atoms are relaxed, and the elastic constants are read from the stresses, in the ground state's own method and magnetic order. The moduli are Hill's means for a dense polycrystal at 0 K. They say how a perfect crystal gives at first, and nothing of when it yields or breaks. Our DFT code, VASP or ABINIT gives the forces and stresses, and our own scripts fit the constants to them. Outside our DFT code they also relax the atoms, and they correct VASP's stress for its cutoff."}, "notes": ["Our DFT code strained the relaxed crystal, in PBEsol."], "values": {"bulk_modulus_in_GPa": 40, "shear_modulus_in_GPa": 19, "Young's_modulus_in_GPa": 49}, "structure": {"cell": {"a": 4.911}, "sites": [["Tl", "1a", 0, 0, 0], ["Mn", "1b", 0.5, 0.5, 0.5], ["Cl", "3c", 0, 0.5, 0.5]], "relaxed_in": "PBEsol", "starting_structure": "a calculated one from the Materials Project"}, "notes_on_the_results": {"notes": ["Elastic constants in GPa (atoms relaxed under strains of about 1%): C₁₁ = 68.9, C₁₂ = 26.2, C₄₄ = 17.4.", "A polycrystal, by Hill's mean: bulk modulus 40.5 GPa, shear modulus 18.9 GPa, Young's modulus 49.0 GPa, Poisson's ratio 0.30."]}, "run_times": {"this_calculation": ["Our DFT code, PBEsol relaxation in a fixed cell for the elastic constants, 2 runs (10 atoms, 5×5×5 k-mesh, spin-polarised, 1 step): 4 to 13 s each on 16 vCPUs.", "Our DFT code, PBEsol relaxation in a fixed cell for the elastic constants (10 atoms, 5×5×5 k-mesh, spin-polarised, 1 step): 5 s on 4 vCPUs (AMD EPYC).", "Together these used 4.9 vCPU-minutes."]}}